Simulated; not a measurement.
{"guest": "Pd", "face": "Rh(211)", "about": "Pd in place of Rh, from the face inwards. That bears on whether it gathers at the face of a growing film of Rh, or is buried in it. The face was cut from the crystal with a = 3.81 Å. It has (111) terraces three atoms wide, between (100) steps. In r²SCAN+rVV10 a thinner clean slab has a lower magnetic state, which isn't used.", "method": "Plane-wave PAW DFT in VASP 6.6.1, with its usual datasets at 450 eV. rev-vdW-DF2 made the structures, from the proposals of the learned potential PET-MAD. RPBE, BEEF-vdW and r²SCAN+rVV10 are single points on those, with all lengths scaled to each one's own lattice. The face is an ideal one, in a small cell with no other defect, and energies are electronic unless they say otherwise. The slab is Rh56, 10.0 Å thick with its lowest 16 atoms held, in a cell of 0.71 nm² by 23.6 Å. Its k-mesh is 3×3 for structures and 4×4 shifted for energies, which are extrapolated from a Gaussian smearing of 0.2 eV, and have a dipole correction. The slab's runs have no spin, and each state was tested for a magnet from one start in rev-vdW-DF2. Against rev-vdW-DF2's, lengths are +1.2% in RPBE, +1.2% in BEEF-vdW, -0.3% in r²SCAN+rVV10. The guest is counted from solid Pd, and the atom that it replaces from solid Rh.", "search": "One Rh atom was replaced in each of 4 of its planes. At each site, PET-MAD relaxed 32 starts up to 1.5 Å off the site, and DFT the lowest one or two that stayed within 2.4 Å of it and left the other atoms on theirs. Any structure in which whole planes of the film had slid was set aside, even if lower, since these values are for the unfaulted film. The guest may be lower between the atoms, on top of the face, or where a neighbour has filled the site, none of which is sought here, and nor is any barrier.", "known_errors": ["Our check against measurements, mostly quoted ones, had only lone atoms in pure metals, with no halogen and only two on a lattice site. It added the interstitials' zero-point energies. For the deepest H's energy against the enthalpy of solution in the bulk, in 14 cases (H), rev-vdW-DF2 was off by a mean 0.11 eV (24% of their mean size), and by 21% in the changes between them, which met our mark. The first figure is 42% in RPBE, 52% in BEEF-vdW and 23% in r²SCAN+rVV10. For the face's state against the deepest, beside the enthalpy of segregation, in 15 cases (C, S, Si and H), rev-vdW-DF2 was off by a mean 0.29 eV (23% of their mean size), and by 56% in the changes between them, which missed our mark. The first figure is 25% in RPBE, 25% in BEEF-vdW and 30% in r²SCAN+rVV10. Those on a lattice site were off by 0.70 eV (50%) and 0.75 eV (79%), against measurements that we had marked beforehand as weak.", "In random samples, the differences between a case's states and tops moved by a mean 0.01 eV (1% of their mean size) and at most 0.10 eV, in 174 cases, with two more k-points each way in rev-vdW-DF2. Lone atoms' formation energies then moved by a mean 0.01 eV (1% of their mean size) and at most 0.14 eV, in 171 cases. The Bader charges' grid wasn't tested.", "Our DFT code, a second code with its own datasets, differed on the energies between states and tops by a mean 0.02 eV (1% of their mean size) and at most 0.14 eV, in 122 cases, and in r²SCAN+rVV10 by a mean 0.02 eV (1% of their mean size) and at most 0.15 eV, in 122 cases. It didn't repeat the formation energies.", "On lattice sites, a larger slab moved those differences in rev-vdW-DF2 by a mean 0.11 eV (13% of their mean size) and at most 0.53 eV, in 18 cases, and the formation energies by a mean 0.09 eV (5% of their mean size) and at most 0.59 eV, in 20 cases.", "Between the atoms, a larger slab moved those differences in rev-vdW-DF2 by a mean 0.08 eV (4% of their mean size) and at most 0.37 eV, in 9 cases, and the formation energies by a mean 0.05 eV (4% of their mean size) and at most 0.20 eV, in 9 cases.", "With three times the starts, on the same potential, 1 of 119 states and 1 of 15 tops were new or over 0.05 eV lower."], "sites": [{"site_under_the_outermost_atoms_Å": 0.0, "the_guest_lies": "in the site", "formation_energy_eV": {"rev-vdW-DF2": -0.41, "RPBE": -0.41, "BEEF-vdW": -0.4, "r²SCAN+rVV10": -0.42, "range": "0.02 eV, 5% of their mean size", "signs": "agree"}, "energy_over_that_at_4.5_Å_eV": {"rev-vdW-DF2": -0.71, "RPBE": -0.72, "BEEF-vdW": -0.72, "r²SCAN+rVV10": -0.74, "range": "0.03 eV, 4% of their mean size", "signs": "agree"}, "in_rev-vdW-DF2": {"move_off_the_site_Å": 0.12, "height_over_the_clean_face's_outermost_atoms_Å": 0.11, "nearest_neighbours_Å": {"Rh": [2.7, 2.7, 2.7, 2.72, 2.72, 2.73, 2.73]}, "bader_charge_e": -0.12, "largest_move_of_a_film_atom_Å": 0.04, "it_and_its_neighbours_Å": "Pd 0.00 0.00 0.11; Rh -0.83 -1.06 -2.23; Rh 0.87 1.03 -2.23; Rh 1.73 -1.41 -1.42; Rh -2.57 0.34 -0.72; Rh -0.85 2.45 -0.72; Rh 1.70 2.14 0.00; Rh -1.76 -2.09 0.00"}}, {"site_under_the_outermost_atoms_Å": 0.7, "the_guest_lies": "in the site", "formation_energy_eV": {"rev-vdW-DF2": -0.1, "RPBE": -0.09, "BEEF-vdW": -0.09, "r²SCAN+rVV10": -0.09, "range": "0.01 eV, of values near zero", "signs": "agree"}, "energy_over_that_at_4.5_Å_eV": {"rev-vdW-DF2": -0.4, "RPBE": -0.4, "BEEF-vdW": -0.41, "r²SCAN+rVV10": -0.41, "range": "0.01 eV, 2% of their mean size", "signs": "agree"}, "in_rev-vdW-DF2": {"move_off_the_site_Å": 0.13, "height_over_the_clean_face's_outermost_atoms_Å": -0.59, "nearest_neighbours_Å": {"Rh": [2.67, 2.67, 2.68, 2.68, 2.72, 2.72, 2.76, 2.76, 2.79]}, "bader_charge_e": -0.1, "largest_move_of_a_film_atom_Å": 0.04, "it_and_its_neighbours_Å": "Pd 0.00 0.00 -0.59; Rh 2.58 -0.36 0.00; Rh 0.87 -2.46 0.00; Rh -0.81 2.42 -1.42; Rh -2.54 0.31 -1.42; Rh -1.68 -2.13 -0.72; Rh 1.75 2.07 -0.72; Rh 0.87 1.02 -3.00; Rh -0.83 -1.06 -3.00; Rh 1.74 -1.42 -2.24"}}, {"site_under_the_outermost_atoms_Å": 2.2, "the_guest_lies": "in the site", "formation_energy_eV": {"rev-vdW-DF2": 0.25, "RPBE": 0.27, "BEEF-vdW": 0.28, "r²SCAN+rVV10": 0.28, "range": "0.03 eV, 11% of their mean size", "signs": "agree"}, "energy_over_that_at_4.5_Å_eV": {"rev-vdW-DF2": -0.04, "RPBE": -0.04, "BEEF-vdW": -0.04, "r²SCAN+rVV10": -0.04, "range": "0.00 eV, of values near zero", "signs": "agree"}, "in_rev-vdW-DF2": {"move_off_the_site_Å": 0.03, "height_over_the_clean_face's_outermost_atoms_Å": -2.26, "nearest_neighbours_Å": {"Rh": [2.65, 2.65, 2.66, 2.68, 2.68, 2.71, 2.71, 2.71, 2.73, 2.73, 2.73, 2.73]}, "bader_charge_e": -0.06, "largest_move_of_a_film_atom_Å": 0.02, "it_and_its_neighbours_Å": "Pd 0.00 0.00 -2.26; Rh 0.81 1.10 0.01; Rh -0.91 -1.02 0.01; Rh 1.70 -1.39 -3.77; Rh -0.88 -1.04 -4.56; Rh 0.85 1.07 -4.56; Rh -1.72 1.40 -0.70; Rh 1.71 2.11 -2.23; Rh -1.72 -2.09 -2.23; Rh 2.56 -0.33 -1.37; Rh 0.84 -2.44 -1.37; Rh -0.89 2.47 -3.00; Rh -2.60 0.37 -3.00"}}, {"site_under_the_outermost_atoms_Å": 4.5, "the_guest_lies": "in the site", "formation_energy_eV": {"rev-vdW-DF2": 0.3, "RPBE": 0.31, "BEEF-vdW": 0.32, "r²SCAN+rVV10": 0.32, "range": "0.02 eV, 6% of their mean size", "signs": "agree"}, "in_rev-vdW-DF2": {"move_off_the_site_Å": 0.01, "height_over_the_clean_face's_outermost_atoms_Å": -4.54, "nearest_neighbours_Å": {"Rh": [2.69, 2.69, 2.7, 2.7, 2.7, 2.71, 2.71, 2.71, 2.71, 2.72, 2.72, 2.72]}, "bader_charge_e": -0.09, "largest_move_of_a_film_atom_Å": 0.03, "it_and_its_neighbours_Å": "Pd 0.00 0.00 -4.54; Rh -0.85 -1.06 -2.21; Rh 0.86 1.04 -2.21; Rh 1.72 -1.40 -6.08; Rh -0.85 2.45 -5.31; Rh -2.57 0.35 -5.31; Rh 0.87 1.04 -6.89; Rh -0.84 -1.06 -6.89; Rh 2.56 -0.34 -3.74; Rh 0.85 -2.44 -3.74; Rh 1.72 2.11 -4.54; Rh -1.72 -2.10 -4.54; Rh -1.73 1.41 -2.99"}}], "run_times": ["rev-vdW-DF2 single points on a crystal at several volumes in VASP, 2 runs (1 atoms): 361 to 374 s each on 16 vCPUs (AMD EPYC).", "RPBE single points on a crystal at several volumes in VASP, 2 runs (1 atoms): 25 to 28 s each on 16 vCPUs (AMD EPYC, Intel Xeon).", "BEEF-vdW single points on a crystal at several volumes in VASP, 2 runs (1 atoms): 225 to 242 s each on 16 vCPUs (Intel Xeon).", "r²SCAN+rVV10 single points on a crystal at several volumes in VASP, 2 runs (1 atoms): 82 to 84 s each on 16 vCPUs (AMD EPYC).", "a search with the learned potential PET-MAD, 5 runs (56 atoms): 37 to 77 s each on 16 vCPUs (AMD EPYC, Intel Xeon).", "rev-vdW-DF2 relaxation of a slab in VASP, with the learned potential PET-MAD choosing the steps, 6 runs (56 atoms): 1,199 to 1,644 s each on 16 vCPUs (AMD EPYC, Intel Xeon).", "rev-vdW-DF2 single point on a slab in VASP, with Bader's charges by critic2, 5 runs (56 atoms): 820 to 1,331 s each on 16 vCPUs (AMD EPYC, Intel Xeon).", "RPBE, BEEF-vdW and r²SCAN+rVV10 single points on a slab in VASP, 5 runs (56 atoms): 3,254 to 5,743 s each on 16 vCPUs (AMD EPYC, Intel Xeon).", "rev-vdW-DF2 test for spin in VASP, 5 runs (56 atoms): 4,342 to 13,969 s each on 16 vCPUs (AMD EPYC, Intel Xeon)."]}